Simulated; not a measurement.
{"formula": "Cs2NiMoSe4", "space_group": "Fddd", "property": "spin–orbit splittings at the band edges", "method": {"name": "r²SCAN with spin–orbit coupling", "program": "dft", "known_error": "In our tests on 11 semiconductors with no atom heavier than tellurium, r²SCAN's split-off energies were typically 5% under the measured ones (in Carrier and Wei, arXiv:cond-mat/0403409), while its gaps are usually too narrow, and its spin splittings have had only one test against measurement (Sakano et al., arXiv:1205.3005)."}, "notes": ["The bands, and so the gap, were made self-consistent with spin–orbit coupling, with no atom moved.", "The crystal has an inversion, which with time reversal keeps every level twofold, so no band's spins are split.", "Coordinates of k are in the reciprocal axes of the conventional cell."], "caution": "The crystal's structure or ground state is in some doubt; see the notes after the results.", "structure": {"origin_choice": 2, "cell": {"a": 5.532, "b": 14.545, "c": 24.828}, "sites": [["Cs", "16g", 0.125, 0.125, 0.4457], ["Ni", "8a", 0.125, 0.125, 0.125], ["Mo", "8b", 0.125, 0.125, 0.625], ["Se", "32h", 0.1222, 0.2826, 0.3208]], "relaxed_in": "r²SCAN+rVV10", "starting_structure": "a guess, made by putting other elements into another crystal's structure, and relaxing or resizing it with learned potentials"}, "values": {"r²SCAN_gap_without_the_coupling_eV": 0.68, "r²SCAN_gap_with_the_coupling_eV": 0.68, "valence_top_at": "near k = (0.45, 0.96, 0.17)", "conduction_bottom_at": "near k = (0, 0, 0.33)", "valence_spin_splitting_meV": 0, "valence_spin_splitting_coefficient_α_eV_Å": 0, "conduction_spin_splitting_meV": 0, "conduction_spin_splitting_coefficient_α_eV_Å": 0}, "ground_state": {"method": "r²SCAN+rVV10", "program": "dft", "energy_above_hull_meV_per_atom": 0, "magnetic_order": "none"}, "notes_on_the_results": {"notes": ["Without the coupling, neither edge is a threefold level that lies clear of the other bands, so no split-off energy is given.", "The remaining notes are on the crystal's structure and ground state.", "At its size, the gap in r²SCAN+rVV10 is typically 20 to 40% too narrow, by our tests, and can be under half the real one."]}, "run_times": {"this_property": ["r²SCAN single point, 2 runs (16 atoms): 17 s (20 k-points) and 33 s (80 k-points) on 4 vCPUs (Intel Xeon).", "r²SCAN single point with band energies, 3 runs (16 atoms, 80 k-points): from 8 s (bands at 15 k-points) to 33 s (bands at 72 k-points) on 16 vCPUs, summing to 59 s.", "r²SCAN+SOC single point with band energies (16 atoms, 40 k-points, with a search for the band edges over many further k-points): 23 s on 16 vCPUs (AMD EPYC).", "Together these used 25 vCPU-minutes."]}}